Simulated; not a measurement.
{"formula": "SrAg2SnSeS3", "space_group": "P1", "property": "lattice thermal conductivity", "of": {"temperature_K": 300}, "method": {"name": "the phonons' Boltzmann equation with three-phonon, four-phonon and isotope scattering, and wave-like tunnelling between branches, on forces from r²SCAN+rVV10", "program": "The DFT code, phono3py 4.13 and FourPhonon 1.3, with our own scripts for the force constants", "known_error": "In our test of r²SCAN near 300 K on 7 crystals with such strongly damped phonons, it was typically a factor of 1.4 from the measured value, and mostly too low."}, "notes": ["Se and S are ordered here on sites with like surroundings, over which a real sample may mix them at random. The conductivity is the ordered model's. Scattering by disorder is left out, so the disordered alloy's may be several times lower, above all where it mixes unlike masses.", "The conductivity is a mean over directions, for the perfect lattice as it is at 0 K, whether or not that survives to this temperature.", "The force constants were fitted to the forces in 296 randomly displaced supercells, with Born charges found by perturbation theory with r²SCAN.", "The strongest bonds set the cubic forces' share, which says little of a loosely held atom.", "The carriers' medians are weighted by the heat that each mode carries, and that of the free path needn't be the product of the other two. These medians follow whichever modes still carry the heat, so more scattering can raise them.", "Branches are counted from the lowest at each wavevector.", "The phonons' mesh has 1,331 wavevectors, and a listed mode's share of the heat is that of all its equivalent wavevectors together. The modes nearest Γ also stand for the longer waves that the mesh misses, so their shares, and those of the lowest frequencies, depend on the mesh. The four-phonon rates are sampled at random, so the lifetime and share of a mode that is scattered mostly that way can be far off.", "Tunnelling between branches is in the conductivity, and is left out of the shares of the heat and of the medians.", "An element's sites are numbered in the order in which the structure lists them.", "Wavevectors q are in the reciprocal axes of the conventional cell.", "The values leave out spin–orbit coupling.", "The remaining notes are on the crystal's structure and ground state.", "r²SCAN+rVV10 puts Cu's and Ag's filled d levels too high, so such a compound's gap is typically 0.6 to 1.1 eV too narrow, and can close."], "caution": "Some of these results are doubtful; see the notes after them.", "structure": {"cell": {"a": 6.285, "b": 6.317, "c": 6.347, "alpha": 111.69, "beta": 113.09, "gamma": 103.3}, "sites": [["Ag", "1a", 0, 0, 0], ["Ag", "1a", 0.3934, 0.3636, -0.0029], ["Sr", "1a", 0.193, 0.6754, 0.5077], ["Sn", "1a", 0.6808, 0.1618, 0.4901], ["Se", "1a", 0.0678, 0.551, 0.9087], ["S", "1a", 0.3046, 0.1856, 0.489], ["S", "1a", 0.6654, 0.1482, 0.1009], ["S", "1a", 0.7125, 0.7953, 0.5051]], "relaxed_in": "r²SCAN+rVV10", "starting_structure": "a calculated one from the Open Quantum Materials Database"}, "values": {"conductivity_W_per_m_K": 0.55, "conductivity_by_axis_W_per_m_K": {"a": 0.52, "b": 0.53, "c": 0.59}, "principal_conductivities_W_per_m_K": [0.45, 0.48, 0.72], "isotopically_pure_conductivity_W_per_m_K": 0.55, "conductivity_in_100_nm_grains_W_per_m_K": 0.49, "conductivity_by_axis_within_one_100_nm_grain_W_per_m_K": {"a": 0.47, "b": 0.47, "c": 0.52}, "frequency_below_which_heat_is_carried_in_100_nm_grains_cm-1": {"50%": 31, "90%": 111}, "percent_of_heat_by_the_lowest_three_branches_in_100_nm_grains": 71, "lattice_thermal_diffusivity_mm2_per_s": 0.34, "isochoric_heat_capacity_MJ_per_m3_K": 1.62, "heat_carriers": {"median_free_path_nm": 8.4, "median_speed_km_per_s": 1.5, "median_lifetime_ps": 5.2, "percent_of_heat_capacity_that_carries_half_the_heat": 0.7}, "frequency_below_which_heat_is_carried_cm-1": {"50%": 27, "90%": 97}, "percent_of_heat_by_frequency_cm-1": {"0 to 20": 30, "20 to 40": 40, "40 to 60": 11, "60 to 80": 5, "80 to 100": 4, "100 to 120": 2, "120 to 140": 1, "140 to 160": 0, "160 to 180": 2, "180 to 200": 0, "over 200": 5}, "percent_of_heat_by_branch": {"1": 23, "2": 28, "3": 24, "4": 3, "5": 3, "6": 2, "7 to 24": 17}, "modes_that_carry_the_most_heat": [{"branch": 3, "at": "q = (1/11, 0, 0)", "equivalent_wavevectors": 2, "frequency_cm-1": 22, "speed_km_per_s": 3.8, "lifetime_ps": 15, "percent_of_heat": 3.5}, {"branch": 3, "at": "q = (0, 1/11, −1/11)", "equivalent_wavevectors": 2, "frequency_cm-1": 22, "speed_km_per_s": 3.9, "lifetime_ps": 13, "percent_of_heat": 3.1}, {"branch": 3, "at": "q = (1/11, 0, −1/11)", "equivalent_wavevectors": 2, "frequency_cm-1": 19, "speed_km_per_s": 3.2, "lifetime_ps": 12, "percent_of_heat": 1.9}, {"branch": 2, "at": "q = (0, 0, 1/11)", "equivalent_wavevectors": 2, "frequency_cm-1": 11, "speed_km_per_s": 1.8, "lifetime_ps": 35, "percent_of_heat": 1.7}, {"branch": 3, "at": "q = (0, 1/11, 0)", "equivalent_wavevectors": 2, "frequency_cm-1": 18, "speed_km_per_s": 3.1, "lifetime_ps": 11, "percent_of_heat": 1.6}, {"branch": 3, "at": "q = (0, 0, 1/11)", "equivalent_wavevectors": 2, "frequency_cm-1": 23, "speed_km_per_s": 3.9, "lifetime_ps": 6.5, "percent_of_heat": 1.5}, {"branch": 2, "at": "q = (0, 1/11, −1/11)", "equivalent_wavevectors": 2, "frequency_cm-1": 11, "speed_km_per_s": 1.8, "lifetime_ps": 26, "percent_of_heat": 1.3}, {"branch": 1, "at": "q = (0, 0, 1/11)", "equivalent_wavevectors": 2, "frequency_cm-1": 10, "speed_km_per_s": 1.8, "lifetime_ps": 27, "percent_of_heat": 1.3}], "heat_capacity_weighted_anharmonic_linewidth_percent_of_frequency": 7.7, "cubic_forces_at_classical_thermal_displacements_percent_of_harmonic": 22, "four_phonon_percent_of_heat_carrying_phonons_scattering": 19, "tunnelling_percent_of_conductivity": 32}, "ground_state": {"method": "r²SCAN+rVV10", "program": "dft", "energy_above_hull_meV_per_atom": 29, "magnetic_order": "none"}, "notes_on_the_results": {"notes": ["The direction of the lowest principal value lies 32° from the normal to a and c.", "The conductivity would be 20% higher without four-phonon scattering, and unchanged in the relaxation-time approximation.", "Our own correction for the longest sound waves, which phono3py's mesh samples poorly, gives 10% of the conductivity.", "The grains' walls are taken to scatter every phonon. The conductivity in grains includes 0.18 W/(m K) of tunnelling, which was calculated again with the walls' scattering added to the modes' widths. The values by axis within one grain include tunnelling.", "Tunnelling isn't calculated again for the mean values without four-phonon scattering and with one isotope of each element, but is held at 0.18 W/(m K).", "By the fitted force constants, the lowest optical mode at Γ is 47 cm⁻¹, with 58% of its kinetic energy on Ag (34% on Ag2 and 24% on Ag1), 17% on Se and 16% on Sr; and the lowest mode of the waves that double the cell, at q = (0, 1/2, 0), is 30 cm⁻¹, with 86% of its kinetic energy on Ag (44% on Ag1 and 42% on Ag2). Under 40 cm⁻¹ the fit can be off by tens of cm⁻¹, and can hide a weak instability. A mode can be low because its atoms are heavy, so these shares needn't show which atom is held most loosely.", "At 300 K its phonons are strongly damped. Heat then also shifts their frequencies, which is left out, and can change the value by a third or more.", "A separate calculation of its harmonic spectrum, by frozen waves, found no imaginary mode at its own wavevectors."]}, "run_times": {"this_property": ["Drawing of randomly displaced supercells: 2 s on 4 vCPUs (AMD EPYC).", "r²SCAN+rVV10 single point, 300 runs: from 10 s (24 atoms, 32 k-points) to 80 s (40 atoms, 72 k-points) on 16 vCPUs, summing to 1.7 h.", "r²SCAN DFPT permittivity and Born charges with their ground state (8 atoms, 5×5×5 k-mesh, further k-points of its own for the field's response): 54 s on 16 vCPUs (AMD EPYC).", "phono3py and FourPhonon, phonon Boltzmann transport with three-phonon scattering and randomly sampled four-phonon processes, after a fit of force constants to given forces (8 atoms, 1,331 three-phonon q-points): 14 min on 16 vCPUs (AMD EPYC).", "Together these used 31 vCPU-hours."]}}